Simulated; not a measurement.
{"formula": "SrCa2P2", "space_group": "P-3m1", "property": "relaxed structure and formation energy", "method": {"name": "r²SCAN+rVV10", "program": "dft", "known_error": "On compounds with a large volume per atom in our tests, it missed measured formation enthalpies by 0.06 eV per atom and volumes by 1.7% on average. Its competing phases and elements may have used any of our builds. Put on one zero, their energies agreed within 0.13 meV per atom in nine of ten, but about one magnetic run in fifty ended in another state."}, "notes": ["A learned potential took the relaxation's first steps, and DFT finished it. No distortion of lower symmetry was looked for, except any that an order of spins or orbitals brings, so the crystal may be unstable against one.", "The hull is built from a list of measured and predicted phases of these elements, in the same method. Most of those were relaxed by a learned potential and then loosely by DFT, which in a few left the potential's cell as it was.", "The formation energy is relative to fcc Sr (ferromagnetic in r²SCAN+rVV10, unlike the real metal; the moments lower that metal by about 8 meV per Sr atom), fcc Ca and black P (measured enthalpies usually start from red P or else from white P, which lies higher).", "Our list of phases has no other structure of this formula, so none was compared.", "The gap in r²SCAN+rVV10 is typically 20 to 30% too narrow, by our tests."], "structure": {"cell": {"a": 4.689, "c": 7.435}, "sites": [["Sr", "1a", 0, 0, 0], ["Ca", "2d", "1/3", "2/3", 0.3532], ["P", "2d", "1/3", "2/3", 0.7555]], "relaxed_in": "r²SCAN+rVV10", "before_relaxation": {"source": "a calculated one from the Alexandria database", "space_group": "P-3m1", "cell": {"a": 4.719, "c": 7.458}, "sites": [["Sr", "1a", 0, 0, 0], ["Ca", "2d", "1/3", "2/3", 0.3519], ["P", "2d", "1/3", "2/3", 0.7557]]}}, "values": {"formation_energy_eV_per_atom": -1.352, "energy_above_hull_meV_per_atom": 0, "cohesive_energy_eV_per_atom": 4.04, "band_gap_eV": 1.93, "gap_is_direct": false, "least_direct_gap_eV": 2.25, "density_g_per_cm3": 2.69, "volume_Å3_per_atom": 28.31, "magnetic_order": "none", "dimensions_of_bonding": 3, "is_polar": false, "nearest_neighbours_Å": {"Ca–P": 2.83, "Sr–P": 3.26}, "neighbours": {"Sr": "6 P at 3.26 Å [SrP₆ octahedron]", "Ca": "4 P (3 at 2.83 and 1 at 2.99 Å) [CaP₄ tetrahedron]", "P": "4 Ca (3 at 2.83 and 1 at 2.99 Å) and 3 Sr at 3.26 Å"}, "shortest_distances_of_other_pairs_Å": {"Ca–Ca": 3.48, "Sr–Ca": 3.77}, "lowest_mixture_of_other_formulas": [{"formula": "Ca3P2", "space_group": "C2/m", "share_of_atoms": 0.667, "formation_energy_eV_per_atom": -1.333, "structure_is_from": "OQMD"}, {"formula": "Sr3P2", "space_group": "I-42d", "share_of_atoms": 0.333, "formation_energy_eV_per_atom": -1.271, "structure_is_from": "the Materials Project"}], "energy_above_that_mixture_meV_per_atom": -39}, "notes_on_the_results": {"notes": ["Through its 6 P, Sr shares edges with 6 Sr and 6 Ca, and corners with 12 Ca. Through its 4 P, Ca shares edges with 3 Sr and 3 Ca, and corners with 6 Sr and 6 Ca (Ca–P–Ca 112°).", "The relaxed crystal is itself among the listed phases, one from Alexandria.", "No moments survive from a start with parallel spins.", "The band gap is indirect, from Γ to M. The least direct gap lies at M."]}, "run_times": {"relaxation_and_ground_state": ["The learned potential PET-MAD, first guess at the structure, which DFT may not use (5 atoms): 12 s on 4 vCPUs (AMD EPYC).", "r²SCAN+rVV10 single point, 2 runs (5 atoms): 8 s (75 k-points, spin-polarised) and 8 s (320 k-points) on 4 vCPUs (Intel Xeon).", "r²SCAN+rVV10 relaxation (5 atoms, 75 k-points, 5 steps): 9 s on 4 vCPUs (Intel Xeon 6975P-C).", "r²SCAN+rVV10 single point with band energies, 2 runs (5 atoms, 75 k-points): 4 s (bands at 21 k-points) and 7 s (bands at 68 k-points) on 4 vCPUs.", "Together these used 3.2 vCPU-minutes."]}}